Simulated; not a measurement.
{"formula": "C4H12N18O4Zn", "space_group": "P2_1/c", "property": "Bader charges", "method": {"name": "r²SCAN+rVV10, with Bader's analysis of the density", "program": "our DFT code", "known_error": "In our tests on over 100 crystals, our DFT code's and VASP's mean charges of an element differed by 0.01 e in the median, and by about 0.3 e at most, in perchlorates, where our DFT code's match a calculation with all the electrons."}, "notes": ["Sites are numbered by element in the order of the structure's list, and are given only where an element's atoms differ by 0.05 e or more.", "A Bader charge is not an oxidation state: in a salt it's usually smaller, and in an alloy it also counts how the atoms share the space.", "Our own script averages the atoms' charges, and gives any maximum of the density on a bond between two like atoms of a non-metal or metalloid to those atoms.", "The remaining notes are on the crystal's structure and ground state.", "In a crystal of molecules, the gap in r²SCAN+rVV10 was typically 35 to 45% narrower than by G₀W₀ in our tests."], "values": {"mean_charges_e": {"Zn": 1.39, "C": 1.62, "O": -1.25, "N": -0.56, "H": 0.61}, "charges_of_unlike_sites_e": {"C1": 1.65, "C2": 1.59, "N1": -0.09, "N2": -0.12, "N3": -0.74, "N4": -0.87, "N5": -0.78, "N6": -0.14, "N7": -1.4, "N8": -0.72, "N9": -0.19, "H1": 0.62, "H2": 0.63, "H3": 0.62, "H4": 0.62, "H5": 0.57, "H6": 0.57}, "mean_basin_volumes_Å3": {"Zn": 9.2, "C": 4.9, "O": 18.4, "N": 12.3, "H": 1.9}}, "structure": {"cell": {"a": 7.399, "b": 15.022, "c": 6.603, "beta": 107.47}, "sites": [["Zn", "2a", 0, 0, 0], ["C", "4e", 0.2588, 0.1725, 0.0829], ["C", "4e", 0.4289, 0.0398, 0.2201], ["O", "4e", 0.0378, 0.5434, 0.2123], ["O", "4e", 0.3588, 0.7361, 0.9946], ["N", "4e", 0.0101, 0.7044, 0.641], ["N", "4e", 0.0733, 0.2211, 0.4188], ["N", "4e", 0.0989, 0.1359, 0.9577], ["N", "4e", 0.2432, 0.2387, 0.5587], ["N", "4e", 0.2883, 0.5186, 0.6456], ["N", "4e", 0.3707, 0.5983, 0.6839], ["N", "4e", 0.4099, 0.1307, 0.2126], ["N", "4e", 0.4056, 0.0011, 0.6957], ["N", "4e", 0.4494, 0.0878, 0.7214], ["H", "4e", 0.0079, 0.6046, 0.1644], ["H", "4e", 0.158, 0.5284, 0.1857], ["H", "4e", 0.2486, 0.7152, 0.8826], ["H", "4e", 0.3237, 0.708, 0.5491], ["H", "4e", 0.3319, 0.1843, 0.6272], ["H", "4e", 0.517, 0.169, 0.3154]], "relaxed_in": "r²SCAN+rVV10", "starting_structure": "a measured one from the Crystallography Open Database"}, "ground_state": {"method": "r²SCAN+rVV10", "program": "our DFT code", "energy_above_hull_meV_per_atom": 217, "magnetic_order": "none"}, "notes_on_the_results": {"notes": ["The remaining notes are on the crystal's structure and ground state.", "Its volume ends 6% smaller than in the measured structure from which it began. The calculation leaves out thermal and zero-point expansion."]}, "run_times": {"this_property": ["Our DFT code, r²SCAN+rVV10 single point with Bader charges (78 atoms, 60 k-points): 41 s on 16 vCPUs (Intel Xeon)."]}}